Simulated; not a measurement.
{"formula": "Sc3Mg", "space_group": "P4/mmm", "property": "magnetic ground state among collinear orders", "method": {"name": "r²SCAN", "program": "dft", "known_error": "On metals with no moment on V to Ni or in an f shell in our tests, it told rightly whether a magnet has a net moment or is an antiferromagnet in 4 of 7, gave moments to 7 of 18 that have no magnetic order, and made weak magnets' moments several times too large. Its competing phases and elements may have used any of our builds. Put on one zero, their energies agreed within 0.13 meV per atom in nine of ten, but about one magnetic run in fifty ended in another state."}, "notes": ["The moments are spins alone, and a site's is that within a sphere whose radius is about 0.4 of its atom's shortest bond.", "A label such as Sc1 counts that element's sites, in the structure's order.", "The polarisation is averaged over about 0.1 eV.", "r²SCAN can give a metal moments that are too large, or that the real one lacks, and can choose the wrong order."], "caution": "Some of these results are doubtful; see the notes after them.", "values": {"magnetic_order": "ferromagnetic", "kind_of_order_is_decided_in_this_method": true, "net_moment_μB_per_formula_unit": 2.02, "magnetisation_T": 0.24, "site_moments_μB": {"Sc1": 0.58, "Sc2": 0.39}, "spin_polarisation_at_fermi_level_percent": 10, "list_of_orders": [{"order": "parallel spins", "energy_meV_per_magnetic_atom": 0}, {"order": "spins opposed in half of the Sc2–Sc2 pairs at 3.33 Å and all at 4.32 Å (0.3 μB on only 2/3 of the Sc)", "energy_meV_per_magnetic_atom": 13.8}, {"order": "spins opposed in half of the Sc2–Sc2 pairs at 3.33 Å and none at 4.32 Å (0.3 μB on only 2/3 of the Sc)", "energy_meV_per_magnetic_atom": 16.2}]}, "structure": {"cell": {"a": 3.333, "c": 8.806}, "sites": [["Sc", "1a", 0, 0, 0], ["Sc", "2h", 0.5, 0.5, 0.2547], ["Mg", "1b", 0, 0, 0.5]], "relaxed_in": "r²SCAN", "starting_structure": "a calculated one from the Alexandria database"}, "ground_state": {"method": "r²SCAN", "program": "dft", "energy_above_hull_meV_per_atom": 23}, "notes_on_the_results": {"notes": ["By their coarse meshes of k-points, the list's energies can be several meV off.", "Learned potentials relaxed some other structures of this formula and put them higher, and DFT didn't calculate them, so one may still be lower.", "This is the lowest state found from 15 collinear starts. The list's distances and energies, per Sc, are from rougher runs with fewer k-points, on the structure relaxed from parallel spins. With the two compared states relaxed and with the full k-points, the best other state (spins opposed in half of the Sc2–Sc2 pairs at 3.33 Å and none at 4.32 Å) lies 14.3 meV per Sc higher. The list leaves out further states, from +19.2 up."]}}